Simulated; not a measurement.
{"formula": "CaBr2", "space_group": "P4_2/mnm", "property": "orbital make-up of the electronic states", "method": {"name": "r²SCAN+rVV10, with Löwdin's projections of the states", "program": "our DFT code", "known_error": "In our tests on 61 crystals, our DFT code and VASP agreed within 0.05 eV on a centre and 1 point on a share nine times in ten, but another choice of orbitals often changes a share by 10 to 60% of itself, and typically moves a centre by 0.1 eV, or by 0.3 for an early metal's d and 0.7 for a metal's p."}, "notes": ["Our DFT code projects the states on free atoms' orbitals, made orthogonal by Löwdin's method, and our own script averages over energy, so counts and shares are approximate.", "A shell's centre is the mean energy of the middle 80% of its filled states, over all its element's atoms, and its marks are the means around their 10% and 90% points. Its count includes its share of the bonds, so a formally empty shell has one too.", "Energies are from the valence-band top, and states are counted down to −17 eV. A shell may have gaps between its marks, so its centre is a mean and needn't be a level. Weight in a distant band can pull a mark far out, and the centre too.", "The shares of the highest filled and the lowest empty state are means over any states that are degenerate with them. Those within 0.3 eV can differ, since a flatter band nearby can outweigh that state.", "The rest of the states lies in shells that aren't named, such as most elements' outer s, or in no orbital, as between the atoms. Most metals' empty p shells aren't projected on, so their neighbours' counts and shares take in part of that weight.", "The empty d shell of Ca is projected on for the shares, and not for the counts.", "The d shell of Ca is wide enough to take in part of the neighbours' states, so its weight in the filled states can be too high.", "These states are calculated without spin–orbit coupling, which would split Br 4p.", "The remaining notes are on the crystal's structure and ground state.", "A measured crystal that otherwise matches it is reported with a distortion to a lower symmetry, which the calculated one lacks.", "A real form can lie above another if it is made at high pressure or temperature. DFT can also misrank two forms, as r²SCAN puts rutile above anatase, and hcp Co above bcc.", "The gap of a halide in r²SCAN+rVV10 is typically 25 to 35% too narrow, by our tests."], "caution": "The crystal's structure or ground state is in some doubt; see the notes after the results.", "structure": {"cell": {"a": 6.761, "c": 4.334}, "sites": [["Ca", "2a", 0, 0, 0], ["Br", "4f", 0.3013, 0.3013, 0]], "relaxed_in": "r²SCAN+rVV10", "starting_structure": "a calculated one from the Materials Project"}, "values": {"filled_shells": {"Br 4p": {"electrons_per_atom": 5.8, "centre_eV": -1.36, "lower_mark_eV": -2.4, "upper_mark_eV": -0.5}}, "shares_within_0.3_eV_of_the_valence_band_top_percent": {"Br 4p": 99, "Ca 3d": 1}, "shares_within_0.3_eV_of_the_conduction_band_bottom_percent": {"Ca 3d": 83, "Br 4p": 2, "the rest": 15}, "shares_of_the_highest_filled_state_percent": {"Br 4p": 100}, "shares_of_the_lowest_empty_state_percent": {"Ca 3d": 82, "Br 4p": 1, "the rest": 17}}, "ground_state": {"method": "r²SCAN+rVV10", "program": "our DFT code", "energy_above_hull_meV_per_atom": 12, "magnetic_order": "none"}, "notes_on_the_results": {"notes": ["The remaining notes are on the crystal's structure and ground state.", "The crystal lies 12 meV per atom above another structure of this formula, one from Alexandria in space group R-3m.", "Another structure of this formula, a measured one (COD 4031227) in space group Pnnm, lies 6 meV per atom below the crystal."]}, "run_times": {"this_property": ["Our DFT code, r²SCAN+rVV10 single point with density of states, 2 runs (6 atoms, 96 k-points, 832-point k-mesh for the density of states): 9 to 11 s each on 16 vCPUs (AMD EPYC).", "Of these, the runs added for the analysis of the shells (methods run: r²SCAN+rVV10) used 2.4 vCPU-minutes.", "Of these, the runs added for the analysis of the band edges (methods run: r²SCAN+rVV10) used 2.9 vCPU-minutes.", "A calculation may also rest on runs that weren't added for it."]}}